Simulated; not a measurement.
{"formula": "Au2Bi", "space_group": "Fd-3m", "property": "Seebeck coefficient against doping and temperature", "of": {"carriers": "electrons"}, "method": {"name": "Boltzmann equation at a constant relaxation time, on HSE06's bands with spin–orbit coupling, as our own script fitted them to its levels and r²SCAN's", "program": "The DFT code and BoltzTraP2 26.3.1", "known_error": "In our tests on five undoped semimetals at 300 K, it had the wrong sign in two, and missed the measured coefficients by 8 to 79 μV/K, while it gave another, Fe₂VAl, a false gap of about 1 eV. In later tests with the DFT code on ScAs and WSi₂, whose bands overlap by over 1 eV, it had the right signs, and missed their small coefficients by up to 7 μV/K. Our only test on a doped crystal whose bands overlap by over 0.1 eV in r²SCAN was Cu₃SbSe₄, which is really a semiconductor, and there it missed measured coefficients by up to 370 μV/K."}, "notes": ["Each mass is that of one parabolic band with as many electrons and the same conductivity or Seebeck coefficient. Those are of the electrons alone, and count the undoped crystal's own among them.", "While one sign of carrier conducts, the coefficient depends on how the relaxation time changes with energy, and not on its length. The second set of values has scattering in proportion to the density of states, which in doped crystals missed measurements by more, nearly always falling short, and sometimes had the wrong sign. Among undoped semimetals it had the measured sign in CoSi, NbP, NbAs, TaAs and ScAs, but on r²SCAN's bands not in Fe₂VAl.", "Doping only moves the Fermi level in the static crystal's bands, which is crude at 10²¹ per cm³. Phonon drag and polarons are left out, and whether the crystal can be so doped or so heated isn't calculated."], "caution": "Some of these results are doubtful; see the notes after them.", "structure": {"origin_choice": 2, "cell": {"a": 8.026}, "sites": [["Au", "16c", 0, 0, 0], ["Bi", "8b", 0.375, 0.375, 0.375]], "relaxed_in": "r²SCAN", "starting_structure": "a measured one from the Crystallography Open Database"}, "values": {"seebeck_coefficient_microvolt_per_K": null}, "ground_state": {"method": "r²SCAN", "program": "dft", "energy_above_hull_meV_per_atom": 27, "magnetic_order": "none"}, "notes_on_the_results": {"notes": ["The interpolation puts a band edge 54 meV beyond every calculated level, which is more than our check allows. So the figures are only a guide, and aren't counted as this crystal's values.", "The bands are r²SCAN's, corrected by a fit to HSE06's own levels at 42 k-points. Near the edges the fit misses a point that is left out of it by about 7 meV, on average.", "The bands have an overlap of 1.78 eV, against an overlap of 1.50 eV in r²SCAN with spin–orbit coupling. A narrow gap or an overlap can change much with the method, and these results with it. HSE06 was made self-consistent on a thin k-mesh, which can widen a narrow gap by about 0.05 eV.", "Within 0.3 eV of their bottom, the conduction bands have minima at a point near k = (0.25, 0.25, 0) (12 valleys) and at a point near k = (0.26, 0.01, 0.01) (6 valleys, 0.12 eV higher). Here k is in the reciprocal axes of the conventional cell. Valleys with a barrier of under 15 meV between them count as one.", "BoltzTraP2 interpolated the bands from 609 k-points that symmetry leaves distinct, and misses further points in and around the overlap by about 6 meV.", "If the real crystal has a gap, even HSE06 may leave it too narrow or closed, since the structure was relaxed without one, which can move the bonds that set it.", "The undoped crystal's own electrons and holes change the coefficient by 10 μV/K or more up to 10²¹ per cm³ at 300 K, up to 10²¹ at 600 K and up to 10²¹ at 900 K, and the second set's often at heavier doping and lower temperature too. Those values hang on the overlap, and on giving electrons and holes the same relaxation time.", "The undoped values hang on the overlap, and the coefficient above all on the assumption that electrons and holes have the same relaxation time.", "The highest power factor is sought among the dopings of 10¹⁷ to 10²¹ per cm³ that give the coefficient the carriers' own sign, and leave the Fermi level within 0.5 eV of the overlap. At 300, 600 and 900 K it is still rising at one of those limits. At 300, 600 and 900 K its coefficient is under 100 μV/K in size, so the carriers' own conduction of heat would leave a poor thermoelectric."]}, "run_times": {"this_property": ["r²SCAN+SOC single point with band energies, 8 runs (6 atoms, 432 k-points): from 8 s (bands at 20 k-points) to 22 s (bands at 126 k-points) on 16 vCPUs (AMD EPYC), summing to 2.1 min.", "r²SCAN+SOC single point with band energies (6 atoms, 432 k-points, bands at 4 k-points): 22 s on 4 vCPUs (AMD EPYC).", "Gaussian-process model of a hybrid's correction to the bands, 3 runs: 1 to 2 s each on 4 vCPUs (AMD EPYC), summing to 4 s.", "HSE06+SOC single point with band energies, 2 runs (6 atoms, 3×3×3 k-mesh, light settings): 63 s (bands at 21 k-points) and 2.2 min (bands at 17 k-points) on 16 vCPUs.", "BoltzTraP2, band interpolation and Boltzmann transport (6 atoms, 9 bands, 609 irreducible k-points): 17 s on 4 vCPUs (AMD EPYC).", "BoltzTraP2, band interpolation and search for valleys (6 atoms, 9 bands, 609 irreducible k-points): 15 s on 4 vCPUs (AMD EPYC).", "Together these used 91 vCPU-minutes."]}}